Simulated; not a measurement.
{"formula": "RuSi", "space_group": "P2_13", "property": "orbital make-up of the electronic states", "method": {"name": "r²SCAN, with Löwdin's projections of the states", "program": "our DFT code", "known_error": "In our tests on 61 crystals, our DFT code and VASP agreed within 0.05 eV on a centre and 1 point on a share nine times in ten, but another choice of orbitals often changes a share by 10 to 60% of itself, and typically moves a centre by 0.1 eV, or by 0.3 for an early metal's d and 0.7 for a metal's p."}, "notes": ["Our DFT code projects the states on free atoms' orbitals, made orthogonal by Löwdin's method, and our own script averages over energy, so counts and shares are approximate.", "A shell's centre is the mean energy of the middle 80% of its filled states, over all its element's atoms, and its marks are the means around their 10% and 90% points. Its count includes its share of the bonds, so a formally empty shell has one too.", "Energies are from the valence-band top, and states are counted down to −12 eV, or −17 for Si 3p. A shell may have gaps between its marks, so its centre is a mean and needn't be a level. Weight in a distant band can pull a mark far out, and the centre too.", "The shares of the highest filled and the lowest empty state are means over any states that are degenerate with them. Those within 0.3 eV can differ, since a flatter band nearby can outweigh that state.", "The rest of the states lies in shells that aren't named, such as most elements' outer s, or in no orbital, as between the atoms. Most metals' empty p shells aren't projected on, so their neighbours' counts and shares take in part of that weight.", "The remaining notes are on the crystal's structure and ground state.", "In an intermetallic compound, boride, carbide or silicide of a transition metal, the gap in r²SCAN can be too wide as well as too narrow."], "structure": {"cell": {"a": 4.705}, "sites": [["Ru", "4a", 0.1205, 0.1205, 0.1205], ["Si", "4a", 0.4123, 0.4123, 0.4123]], "relaxed_in": "r²SCAN", "starting_structure": "a calculated one from the Materials Project"}, "values": {"filled_shells": {"Ru 4d": {"electrons_per_atom": 7.5, "centre_eV": -3.23, "lower_mark_eV": -6.5, "upper_mark_eV": -0.9}, "Si 3p": {"electrons_per_atom": 2.6, "centre_eV": -4.77, "lower_mark_eV": -8.7, "upper_mark_eV": -1.8}}, "shares_within_0.3_eV_of_the_valence_band_top_percent": {"Ru 4d": 68, "Si 3p": 22, "the rest": 11}, "shares_within_0.3_eV_of_the_conduction_band_bottom_percent": {"Ru 4d": 88, "Si 3p": 8, "the rest": 4}, "shares_of_the_highest_filled_state_percent": {"Ru 4d": 67, "Si 3p": 23, "the rest": 9}, "shares_of_the_lowest_empty_state_percent": {"Ru 4d": 91, "Si 3p": 5, "the rest": 4}}, "ground_state": {"method": "r²SCAN", "program": "our DFT code", "energy_above_hull_meV_per_atom": 0, "magnetic_order": "none"}, "run_times": {"this_property": ["Our DFT code, r²SCAN single point with density of states (8 atoms, 6×6×6 k-mesh, 12×12×12 k-mesh for the density of states): 14 s on 4 vCPUs (AMD EPYC)."]}}